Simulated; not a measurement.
{"formula": "HfCoIrAl", "space_group": "F-43m", "property": "magnetic ground state among collinear orders", "method": {"name": "r²SCAN", "program": "dft", "known_error": "On metals of V to Ni other than oxides and halides in our tests, it told rightly whether a magnet has a net moment or is an antiferromagnet in 82 of 96, made strong magnets' net moments 14% too large on average, and gave moments to 13 of 22 that have no magnetic order. Its competing phases and elements may have used any of our builds. Put on one zero, their energies agreed within 0.13 meV per atom in nine of ten, but about one magnetic run in fifty ended in another state."}, "notes": ["The moments are spins alone, and a site's is that within a sphere whose radius is about 0.4 of its atom's shortest bond.", "The values with spin–orbit coupling rest on a further run, with no atom moved and the spins started along c. All the others leave it out.", "Plain r²SCAN's moments in the antiferromagnetic metals that we tested were about right where the measured ones are large, but 1 to 2 μB too high where those are about 2 μB or less. Plain r²SCAN also gives moments, small or large, to many metals that have no magnetic order."], "caution": "Some of these results are doubtful; see the notes after them.", "structure": {"cell": {"a": 6.19}, "sites": [["Hf", "4a", 0, 0, 0], ["Co", "4c", 0.25, 0.25, 0.25], ["Ir", "4d", 0.75, 0.75, 0.75], ["Al", "4b", 0.5, 0.5, 0.5]], "relaxed_in": "r²SCAN", "starting_structure": "a calculated one from the Open Quantum Materials Database"}, "values": {"magnetic_order": "antiferromagnetic", "kind_of_order_is_decided_in_this_method": true, "net_moment_μB_per_formula_unit": 0.0, "site_moments_μB": {"Co": [1.43, -1.43], "Ir": [0.08, -0.08]}, "with_spin_orbit": {"sizes_of_spin_moments_μB": {"Co": 1.43}}, "without_it_on_the_same_k_points": {"sizes_of_spin_moments_μB": {"Co": 1.43}}, "list_of_orders": [{"order": "the ground state's order (spins opposed in 2/3 of the Co–Co pairs at 4.38 Å and none at 6.19 Å)", "energy_meV_per_magnetic_atom": -20}, {"order": "parallel spins", "energy_meV_per_magnetic_atom": 0}, {"order": "spins opposed in 2/3 of the Co–Co pairs at 4.38 Å and 1/3 at 6.19 Å", "energy_meV_per_magnetic_atom": 55}, {"order": "spins opposed in half of the Co–Co pairs at 4.38 Å and all at 6.19 Å", "energy_meV_per_magnetic_atom": 267}]}, "ground_state": {"method": "r²SCAN", "program": "dft", "energy_above_hull_meV_per_atom": 0}, "notes_on_the_results": {"notes": ["By their coarse meshes of k-points, the list's energies can be several meV off.", "Spins are opposed in 2/3 of the Co–Co pairs at 4.38 Å and in none at 6.19 Å. The spins form alternating (100) layers, 3.1 Å apart.", "This is the lowest state found from five collinear starts. The list's distances and energies, per Co, are from rougher runs with fewer k-points, on the structure relaxed from parallel spins. With the full k-points, and relaxed only where that promised a gain, this state lies 27 meV per Co below parallel spins. Relaxing this order promised next to no gain, so its structure is the one to which the parallel start relaxed. The list leaves out the state without moments, which lies at +442."]}}